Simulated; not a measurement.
{"formula": "InSb2O4Cl", "space_group": "P4/mmm", "property": "orbital make-up of the electronic states", "method": {"name": "r²SCAN, with Löwdin's projections of the states", "program": "our DFT code", "known_error": "In our tests on 61 crystals, our DFT code and VASP agreed within 0.05 eV on a centre and 1 point on a share nine times in ten, but another choice of orbitals often changes a share by 10 to 60% of itself, and typically moves a centre by 0.1 eV, or by 0.3 for an early metal's d and 0.7 for a metal's p."}, "notes": ["Our DFT code projects the states on free atoms' orbitals, made orthogonal by Löwdin's method, and our own script averages over energy, so counts and shares are approximate.", "A shell's centre is the mean energy of the middle 80% of its filled states, over all its element's atoms, and its marks are the means around their 10% and 90% points. Its count includes its share of the bonds, so a formally empty shell has one too.", "What a shell has below the lowest energy that is counted, as in the 2s bands of N, O and F, is left out, so its count can be short.", "Energies are from the valence-band top, and states are counted down to −12 eV, or −17 for In 5s and Sb 5s. A shell may have gaps between its marks, so its centre is a mean and needn't be a level. Weight in a distant band can pull a mark far out, and the centre too.", "The shares of the highest filled and the lowest empty state are means over any states that are degenerate with them. Those within 0.3 eV can differ, since a flatter band nearby can outweigh that state.", "The rest of the states lies in shells that aren't named, such as most elements' outer s, or in no orbital, as between the atoms.", "These states are calculated without spin–orbit coupling, which would split In 5p and Sb 5p.", "The remaining notes are on the crystal's structure and ground state.", "The gap of an oxide of Zn, Cd, In or tetravalent Sn in r²SCAN is often half the real one."], "structure": {"cell": {"a": 3.721, "c": 8.759}, "sites": [["In", "1a", 0, 0, 0], ["Sb", "2h", 0.5, 0.5, 0.2749], ["O", "4i", 0, 0.5, 0.1529], ["Cl", "1b", 0, 0, 0.5]], "relaxed_in": "r²SCAN", "starting_structure": "a calculated one, made by putting other elements into a structure from the Materials Project or the Crystallography Open Database and relaxing it with the learned potential PET-OMat"}, "values": {"filled_shells": {"In 5s": {"electrons_per_atom": 0.6, "centre_eV": -6.23, "lower_mark_eV": -8.1, "upper_mark_eV": -4.5}, "In 5p": {"electrons_per_atom": 0.7, "centre_eV": -4.65, "lower_mark_eV": -6.2, "upper_mark_eV": -2.7}, "Sb 5s": {"electrons_per_atom": 1.6, "centre_eV": -6.76, "lower_mark_eV": -9.8, "upper_mark_eV": -0.9}, "Sb 5p": {"electrons_per_atom": 1.5, "centre_eV": -4.24, "lower_mark_eV": -6.1, "upper_mark_eV": -1.4}, "O 2p": {"electrons_per_atom": 5.0, "centre_eV": -3.92, "lower_mark_eV": -7.2, "upper_mark_eV": -1.7}, "Cl 3p": {"electrons_per_atom": 5.6, "centre_eV": -2.31, "lower_mark_eV": -4.3, "upper_mark_eV": -1.0}}, "shares_within_0.3_eV_of_the_valence_band_top_percent": {"Cl 3p": 35, "O 2p": 31, "Sb 5s": 22, "Sb 5p": 10, "the rest": 1}, "shares_within_0.3_eV_of_the_conduction_band_bottom_percent": {"Sb 5p": 71, "Sb 5s": 5, "O 2p": 3, "Cl 3p": 1, "the rest": 19}, "shares_of_the_highest_filled_state_percent": {"Cl 3p": 35, "O 2p": 31, "Sb 5s": 23, "Sb 5p": 10, "the rest": 1}, "shares_of_the_lowest_empty_state_percent": {"Sb 5p": 74, "Sb 5s": 5, "the rest": 20}}, "ground_state": {"method": "r²SCAN", "program": "our DFT code", "energy_above_hull_meV_per_atom": 16, "magnetic_order": "none"}, "run_times": {"this_property": ["Our DFT code, r²SCAN single point with density of states (8 atoms, 147 k-points, 1,575-point k-mesh for the density of states): 8 s on 16 vCPUs (Intel Xeon)."]}}